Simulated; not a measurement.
{"formula": "GdAg2In", "space_group": "Fm-3m", "property": "surface energy and work function", "of": {"face": "(1 1 1)", "termination": "half a plane of In, with Ag at 1.01 Å beneath it as cut"}, "method": {"name": "r²SCAN on a slab", "program": "dft", "known_error": "In our r²SCAN tests on four faces of Fe and Ni, work functions were 0.25 to 1.0 eV too low, and Fe's mean surface energy matched measurement; other magnets' are untested."}, "notes": ["The slab was started in the crystal's magnetic order, and no other was tried at the face.", "The surface stress is rough: in our test on one face of a metal, it went from 0.8 to 1.9 N/m with the mesh and the thickness.", "The moments are sizes, for each element's outermost atoms, however deep those lie. Each is within a sphere whose radius is about 0.4 of its atom's shortest bond, so a change in that bond at the face changes the value by that alone.", "The cut leaves half of one plane on each side, and a face that ends in a whole plane can have very different values.", "The cut breaks 18.9 Ag–In (3.03 Å), 14.2 Ag–Ag (3.50 Å), 14.2 Gd–In (3.50 Å) and 9.4 Gd–Ag (3.03 Å) bonds per nm², for the two new faces together.", "The slab is bare and stoichiometric. A learned potential (PET-OMat, with Tb for Gd) chose its cut and starting positions, from which r²SCAN relaxed it, with its middle held. A reconstruction may have been missed, and no other thickness was tried.", "The remaining notes are on the crystal's structure and ground state.", "r²SCAN can choose the wrong magnetic order in a metal."], "structure": {"cell": {"a": 6.994}, "sites": [["Gd", "4a", 0, 0, 0], ["Ag", "8c", 0.25, 0.25, 0.25], ["In", "4b", 0.5, 0.5, 0.5]], "relaxed_in": "r²SCAN", "starting_structure": "a measured one from the Crystallography Open Database", "slab": {"atoms": 32, "thickness_A": 16.2, "surface_cell": {"a": 4.95, "b": 8.57, "gamma": 90.0}}}, "values": {"surface_energy_J_per_m2": 1.24, "work_function_eV": 4.36, "tensile_surface_stress_averaged_over_directions_N_per_m": 0.6, "outer_atoms_move_out_from_slab_middle_A": {"In": -0.27}, "moment_within_spheres_of_topmost_atoms_μB": {"Gd": 7.14}, "their_moment_within_spheres_in_the_crystal_μB": {"Gd": 7.13}}, "ground_state": {"method": "r²SCAN", "program": "dft", "energy_above_hull_meV_per_atom": 0, "magnetic_order": "antiferromagnetic"}, "notes_on_the_results": {"notes": ["Another cut of this face gives 1.13 J/m², as the mean of its two sides.", "Another cut of this face gives 1.18 J/m², as the mean of its two sides."]}, "run_times": {"this_property": ["The learned potential PET-OMat, first guess at the structure, which DFT may not use (8 atoms): 7 s on 4 vCPUs (AMD EPYC).", "The learned potential PET-OMat, screening and relaxations of candidate slabs, 3 runs (at most 96 atoms): from 20 s (1 face) to 2.2 min (8 faces) on 16 vCPUs, summing to 3.0 min.", "r²SCAN relaxation in a fixed cell, 6 runs (spin-polarised, cell with vacuum): from 40 s (16 atoms, 64 k-points, 5 steps) to 3.8 min (32 atoms, 40 k-points, 4 steps) on 16 vCPUs, summing to 12 min.", "r²SCAN single point, 10 runs (spin-polarised): from 20 s (8 atoms, 1,089 k-points) to 3.0 min (32 atoms, 77 k-points, cell with vacuum) on 16 vCPUs (AMD EPYC), summing to 15 min.", "Together these used 7.9 vCPU-hours.", "These runs were for 6 cuts of its faces together."]}}